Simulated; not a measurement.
{"formula": "Nb6AlSn", "space_group": "Amm2", "property": "plasma frequency and Fermi velocity", "method": {"name": "r²SCAN", "program": "The DFT code and BoltzTraP2 26.3.1", "known_error": "In our tests on 28 metals, its plasma frequencies missed the measured ones by 13% in the median and were mostly too high, most of all in the magnets Fe and FeSn, at 1.7 and 2.6 times the measured."}, "notes": ["BoltzTraP2 interpolated the bands from 1560 irreducible k-points. The sums over the Fermi surface are at 300 K, without spin–orbit coupling. The plasma frequency is Drude's, unscreened. All electrons are taken to have one mean free path λ, which isn't calculated. Correlations that make electrons heavier are left out."], "values": {"plasma_frequency_eV": 2.84, "rms_fermi_velocity_1e5_m_per_s": 3.32, "resistivity_times_mean_free_path_1e-16_ohm_m2": 21.9, "lowest_plasma_frequency_eV": 2.25, "highest_plasma_frequency_eV": 3.37, "resistivity_times_mean_free_path_along_best_axis_1e-16_ohm_m2": 16.0, "resistivity_times_mean_free_path_along_worst_axis_1e-16_ohm_m2": 32.0}, "structure": {"cell": {"a": 4.77, "b": 6.268, "c": 9.702}, "sites": [["Nb", "2a", 0, 0, 0], ["Nb", "2b", 0.5, 0, 0.265], ["Nb", "4d", 0, 0.2447, 0.2394], ["Nb", "4e", 0.5, 0.2387, 0.5269], ["Al", "2a", 0, 0, 0.4806], ["Sn", "2b", 0.5, 0, 0.7876]], "relaxed_in": "r²SCAN", "starting_structure": "a calculated one from the Alexandria database"}, "ground_state": {"method": "r²SCAN", "program": "dft", "energy_above_hull_meV_per_atom": 41, "magnetic_order": "none"}, "notes_on_the_results": {"notes": ["The plasma frequency is 3.37 eV along a, 2.77 along b and 2.25 along c, with a root mean square of 2.84. On their own k-mesh, these sums have 0.51 states per eV and atom at the Fermi level.", "The resistivity times λ is 16.0 × 10⁻¹⁶ Ω m² along a, 22.9 along b and 32.0 along c, with a harmonic mean of 21.9.", "The remaining notes are on the crystal's structure and ground state.", "Another structure of this formula, one from the Materials Project in space group Pm-3, lies 18 meV per atom below the crystal."]}, "run_times": {"this_property": ["r²SCAN single point with band energies (8 atoms, 288 k-points, bands at 97 k-points): 37 s on 4 vCPUs (Intel Xeon).", "r²SCAN single point with band energies, 6 runs (8 atoms, 288 k-points): from 20 s (bands at 320 k-points) to 43 s (bands at 1,560 k-points) on 16 vCPUs (Intel Xeon), summing to 2.9 min.", "BoltzTraP2, band interpolation and Boltzmann transport, 4 runs (8 atoms, 6 bands): from 2 s (97 irreducible k-points) to 11 s (1,560 irreducible k-points) on 4 vCPUs (AMD EPYC), summing to 19 s.", "Together these used 51 vCPU-minutes."]}}